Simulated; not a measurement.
{"formula": "Al2TeSe4", "space_group": "I4/m", "property": "band gap", "method": {"name": "HSE06, without phonons or spin–orbit coupling, but for the values that name the coupling", "program": "dft", "known_error": "In our tests on 150 semiconductors to which it gave 1 to 4 eV, HSE06 missed the measured gap by 0.3 eV on average, and was up to about 1 eV too narrow in ionic ones."}, "notes": ["HSE06's band edges were sought on its k-mesh, at points where the ground state's bands lie at or near their edges, and where its own levels pointed to a narrower gap. So a place that symmetry doesn't fix is usually taken from those bands, and is only rough.", "The change that spin–orbit coupling makes to the gap is from HSE06 made self-consistent with it.", "In our tests on 16 gaps under 4 eV, HSE06 with the coupling was 0.2 eV narrower than measured on average, and it can be 1 eV narrower in an ionic crystal.", "Coordinates of k are in the reciprocal axes of the conventional cell."], "structure": {"cell": {"a": 7.548, "c": 6.352}, "sites": [["Al", "4d", 0, 0.5, 0.25], ["Te", "2a", 0, 0, 0], ["Se", "8h", 0.1731, 0.3332, 0]], "relaxed_in": "r²SCAN+rVV10", "starting_structure": "a calculated one, made by putting other elements into a structure from the Materials Project or the Crystallography Open Database and relaxing it with the learned potential PET-OMat"}, "values": {"band_gap_eV": 2.19, "gap_type": "indirect", "valence_top_at": "near k = (0, 0, 0.51)", "conduction_bottom_at": "near k = (0.94, 0.06, 0)", "least_direct_gap_eV": 2.58, "least_direct_gap_at": "near k = (0, 0, 0.51)", "band_gap_with_spin_orbit_eV": 2.09, "least_direct_gap_with_spin_orbit_eV": 2.46}, "ground_state": {"method": "r²SCAN+rVV10", "program": "dft", "energy_above_hull_meV_per_atom": 0, "band_gap_eV": 1.69, "band_gap_with_spin_orbit_eV": 1.58, "magnetic_order": "none"}, "run_times": {"this_property": ["HSE06 single point with band energies, 2 runs (7 atoms): 9 s (3×3×3 k-mesh, bands at 3 k-points) and 17 s (45 k-points, bands at 8 k-points) on 16 vCPUs (AMD EPYC).", "HSE06+SOC single point with band energies (7 atoms, 3×3×3 k-mesh, bands at 3 k-points): 89 s on 16 vCPUs (AMD EPYC).", "Together these used 31 vCPU-minutes."]}}